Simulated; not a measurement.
{"formula": "SrTaAsO6", "space_group": "P312", "property": "band gap", "method": {"name": "HSE06, without phonons or spin–orbit coupling, but for the values that name the coupling", "program": "dft"}, "notes": ["The change that spin–orbit coupling makes to the gap is from HSE06 made self-consistent with it."], "values": {"band_gap_eV": 4.38, "gap_type": "indirect", "valence_top_at": "M", "conduction_bottom_at": "Γ", "least_direct_gap_eV": 4.45, "least_direct_gap_at": "Γ", "band_gap_with_spin_orbit_eV": 4.37, "least_direct_gap_with_spin_orbit_eV": 4.41}, "structure": {"cell": {"a": 5.128, "c": 5.345}, "sites": [["Sr", "1a", 0, 0, 0], ["Ta", "1d", "1/3", "2/3", 0.5], ["As", "1f", "2/3", "1/3", 0.5], ["O", "6l", 0.3939, 0.0208, 0.3023]], "relaxed_in": "r²SCAN", "starting_structure": "a calculated one from the Alexandria database"}, "ground_state": {"method": "r²SCAN", "program": "dft", "energy_above_hull_meV_per_atom": 71, "band_gap_eV": 3.25, "band_gap_with_spin_orbit_eV": 3.24, "magnetic_order": "none"}, "notes_on_the_results": {"on_the_method": {"known_error": "In our tests on 35 oxides of early transition metals to which it gave over 4 eV, HSE06's gap was always wider than the measured one, mostly an edge of absorption, by 1.0 eV on average."}}, "run_times": {"this_property": ["HSE06 single point with band energies (9 atoms, 4×4×4 k-mesh, bands at 1 k-point): 12 s on 16 vCPUs (AMD EPYC).", "HSE06 single point (9 atoms, 48 k-points): 8 s on 16 vCPUs (AMD EPYC).", "HSE06+SOC single point (9 atoms, 48 k-points): 34 s on 16 vCPUs (AMD EPYC).", "Together these used 14 vCPU-minutes."]}}